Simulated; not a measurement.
{"formula": "CeScSe3", "space_group": "Cmcm", "property": "orbital make-up of the electronic states", "method": {"name": "r²SCAN, with Löwdin's projections of the states", "program": "our DFT code", "known_error": "In our tests on 61 crystals, our DFT code and VASP agreed within 0.05 eV on a centre and 1 point on a share nine times in ten, but another choice of orbitals often changes a share by 10 to 60% of itself, and typically moves a centre by 0.1 eV, or by 0.3 for an early metal's d and 0.7 for a metal's p."}, "notes": ["Our DFT code projects the states on free atoms' orbitals, made orthogonal by Löwdin's method, and our own script averages over energy, so counts and shares are approximate.", "A shell's centre is the mean energy of the middle 80% of its filled states, over all its element's atoms, and its marks are the means around their 10% and 90% points. Its count includes its share of the bonds, so a formally empty shell has one too.", "The shares of the highest filled and the lowest empty state are means over any states that are degenerate with them. Those within 0.3 eV can differ, since a flatter band nearby can outweigh that state.", "The rest of the states lies in shells that aren't named, such as most elements' outer s, or in no orbital, as between the atoms. Most metals' empty p shells aren't projected on, so their neighbours' counts and shares take in part of that weight.", "The d shells of Ce and Sc are wide enough to take in part of the neighbours' states, so their weight in the filled states can be too high.", "These states are calculated without spin–orbit coupling, which would split Ce 4f and Se 4p.", "The remaining notes are on the crystal's structure and ground state.", "r²SCAN leaves the 4f electron of trivalent Ce at the Fermi level, which can make an insulator a metal. A partly filled 4f shell has several states in r²SCAN, and a calculation can end in one that is up to 0.1 eV per atom above the lowest.", "Beside the open 4f shell of trivalent Ce, Eu or Yb, the gap in r²SCAN usually opens at the 4f levels, and was 4 to 8 times too narrow in our tests on five oxides.", "r²SCAN can choose the wrong magnetic order, or give one to a crystal that really has none."], "caution": "The crystal's structure or ground state is in some doubt; see the notes after the results.", "values": {"filled_shells": {"Ce 5d": {"electrons_per_atom": 1.8, "centre_eV": null, "lower_mark_eV": null, "upper_mark_eV": -1.7}, "Ce 4f": {"electrons_per_atom": 1.2, "centre_eV": -0.36, "lower_mark_eV": -2.1, "upper_mark_eV": -0.1}, "Sc 3d": {"electrons_per_atom": 1.6, "centre_eV": null, "lower_mark_eV": null, "upper_mark_eV": -1.8}, "Se 4p": {"electrons_per_atom": 4.7, "centre_eV": -2.9, "lower_mark_eV": -4.4, "upper_mark_eV": -1.5}}, "shares_within_0.3_eV_of_the_valence_band_top_percent": {"Ce 4f": 95, "Se 4p": 2, "Ce 5d": 2, "Sc 3d": 1}, "shares_within_0.3_eV_of_the_conduction_band_bottom_percent": {"Sc 3d": 43, "Ce 5d": 32, "Ce 4f": 16, "Se 4p": 5, "the rest": 4}, "shares_of_the_highest_filled_state_percent": {"Ce 4f": 84, "Se 4p": 13, "Ce 5d": 2, "the rest": 1}, "shares_of_the_lowest_empty_state_percent": {"Sc 3d": 36, "Ce 4f": 29, "Ce 5d": 28, "Se 4p": 4, "the rest": 3}, "other_spins_edge_below_the_valence_band_top_eV": 0.41, "other_spins_edge_above_the_conduction_band_bottom_eV": 0.07, "top_and_bottom_have_opposite_spins": false}, "structure": {"cell": {"a": 3.985, "b": 12.817, "c": 9.765}, "sites": [["Ce", "4c", 0, 0.2533, 0.25], ["Sc", "4a", 0, 0, 0], ["Se", "4c", 0, 0.9223, 0.25], ["Se", "8f", 0, 0.3607, 0.5585]], "relaxed_in": "r²SCAN", "starting_structure": "a guess, made by putting other elements into another crystal's structure, and relaxing or resizing it with learned potentials"}, "ground_state": {"method": "r²SCAN", "program": "our DFT code", "energy_above_hull_meV_per_atom": 0, "magnetic_order": "ferromagnetic", "kind_of_order_is_decided_in_this_method": false}, "notes_on_the_results": {"notes": ["Part of Ce 5d lies far down, among the s bands, which pull its lower mark down to −11.7 eV, and can pull its centre too, which comes out at −3.85 eV, so neither is given as a value.", "Part of Sc 3d lies far down, among the s bands, which pull its lower mark down to −8.7 eV, and can pull its centre too, which comes out at −3.14 eV, so neither is given as a value.", "Energies are from the valence-band top, and states are counted down to −12 eV, or −17 for Ce 5d, Sc 3d and Se 4p. A shell may have gaps between its marks, so its centre is a mean and needn't be a level. Weight in a distant band can pull a mark far out, and the centre too.", "The remaining notes are on the crystal's structure and ground state.", "Learned potentials relaxed some other structures of this formula and put them higher, and DFT didn't calculate them, so one may still be lower.", "The magnetic order is undecided, since the lowest states are too close to rank with confidence.", "A distortion to a lower symmetry shifts atoms by up to 0.02 Å, which is averaged out in the structure that is given."]}, "run_times": {"this_property": ["Our DFT code, r²SCAN single point with density of states (20 atoms, 60 k-points, 432-point k-mesh for the density of states, spin-polarised): 4.9 min on 16 vCPUs (Intel Xeon)."]}}